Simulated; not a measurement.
{"formula": "Nb2BSb", "space_group": "P6_3/mmc", "property": "optical response and colour of a metal", "method": {"name": "r²SCAN", "program": "dft", "known_error": "In our tests on 21 metals, its reflectance near 633 nm missed the measured one by 4 percentage points in the median, but by 19 to 28 in copper, TiN and AuAl₂, and in an earlier test by 38 in VN."}, "notes": ["The spectrum is that of independent particles, without local fields or spin–orbit coupling. The free electrons' damping isn't calculated, but taken as 0.1 eV. The transitions between bands are smeared by 0.1 eV, and their lifetimes, which would smooth peaks and dips, are left out.", "A reflectance is a flat surface's at normal incidence, and the colour is that of its mirror reflection in daylight. They and ε are means over polarisations. The film is free-standing and has that mean ε, and the sunlight is AM1.5G. The sphere is far smaller than the wavelength, and a value for a range is a mean over photon energy.", "The lowest plasmon is taken as the first energy at which ε₁ rises through zero with an ε₂ under 2, or under 5 if that zero is sharp. The strongest peak of energy loss can lie far higher. Over 8 eV ε₁ often grazes zero, so the plasmon can be many eV wide, and another zero could have counted. Its energy hasn't been tested against measurement."], "values": {"unscreened_plasma_energy_of_free_electrons_eV": 3.51, "least_unscreened_plasma_energy_over_polarisations_eV": 2.76, "polarisation_of_plasmon_and_onset": "along c", "lowest_plasmon_eV": 19.59, "interband_onset_eV": null, "reflectance_percent": {"450 nm": 47, "550 nm": 49, "633 nm": 50, "650 nm": 50}, "permittivity_at_633_nm": {"ε1": 3.8, "ε2": 17}, "interband_ε2": {"0.5 eV": 46, "0.75 eV": 37, "1 eV": 34, "1.25 eV": 33, "1.5 eV": 31, "2 eV": 17, "3 eV": 12, "5 eV": 16}, "colour_CIELAB": {"L*": 75, "a*": -1, "b*": 2, "C*": 2}, "sunlight_absorbed_by_an_opaque_piece_percent": 45, "daylight_through_a_10_nm_film_percent": 26, "width_of_hyperbolic_range_eV": 0.0, "absorption_of_a_small_sphere_in_water_um2_per_um3": {"400 to 700 nm": 14, "700 to 1350 nm": 4.4}, "mean_interband_ε2_from_800_to_2500_nm": 35}, "structure": {"cell": {"a": 3.439, "c": 12.894}, "sites": [["Nb", "4f", "1/3", "2/3", 0.5903], ["B", "2a", 0, 0, 0], ["Sb", "2c", "1/3", "2/3", 0.25]], "relaxed_in": "r²SCAN", "starting_structure": "a calculated one from the Open Quantum Materials Database"}, "ground_state": {"method": "r²SCAN", "program": "dft", "energy_above_hull_meV_per_atom": 75, "magnetic_order": "none"}, "notes_on_the_results": {"notes": ["The free electrons' plasma energy is 3.51 eV (2.8 across c and 4.7 along c). The plasmon is given for light polarised along c, where the crystal conducts best. That polarisation's ε₁ first rises through zero at 2.94 eV, but with an ε₂ of 11 that is too damped to count as a plasmon. The lowest zero that is sharp, or has little loss, is the plasmon at 19.59 eV.", "Up to 8 eV, the mean ε₂ of the transitions between bands has local peaks of 20 at 4.1 eV and 8.7 at 7.1 eV. For light polarised along c, the ε₂ of the transitions between bands is already over 1 at 0.3 eV, the lowest energy that is looked at, so no onset is given. A clear window, in which it stays under 1 just above the plasmon, is looked for only where the plasmon lies under 5 eV.", "At 633 nm, by axis, ε is 8.3 + 17i across c and −5.0 + 18i along c. Depending on the polarisation, it reflects 46% across c and 58% along c, a contrast of 12 points.", "Between 0.5 and 5 eV, a small sphere of it in water absorbs with its most prominent peak at 3.00 eV, where its cross-section for each volume is 20 μm² per μm³ and ε is 0.40 + 11i for the polarisation that absorbs most. By 5 eV that cross-section has risen further, to 34. The sphere's plasmon needs ε₁ near −3.5 and a small ε₂.", "From 0.42 eV to 2.94 eV, ε₁ is negative for one polarisation and positive for another, and that is the widest of several such stretches. But to count as hyperbolic it has to be larger in size than ε₂ in both, and no such range is 0.05 eV wide. Within that stretch it comes nearest at 0.66 eV, where ε is 14 + 32i across c and −29 + 68i along c."]}, "run_times": {"this_property": ["r²SCAN single point with independent-particle optics (8 atoms, 676 k-points, 105 bands, k·p interpolation between the k-points): 80 s on 4 vCPUs (AMD EPYC)."]}}